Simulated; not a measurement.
{"material": "bilayer NbFeTe₃", "family": "van der Waals bilayers", "design": {"layer": "NbFeTe3"}, "joint": "bilayer NbFeTe₃", "method": "Two layers in vacuum, at 0 K, with their atoms and lattice relaxed in r²SCAN+rVV10 (PAW, 500 eV, and 700 eV for the lattice). They are also pressed up to 1.2 Å closer and relaxed again, and the lower minimum is kept. Stiffnesses are those between the layers' centres of mass, with each plane of atoms free to move as a whole, and that for shear is the mean of two directions. The parted layers keep the joint's lattice. Where a crystal has two unlike gaps that alternate, only one is calculated. Band gaps are found on a k-mesh, where any spin–orbit shift is r²SCAN's, and any shift to HSE06 is interpolated from a mesh that may be coarser. Energies and forces have no spin–orbit coupling or dipole correction. No other stacking, magnetic order or charge-density wave is sought.", "check_against_measurements": {"summary": "Against the shear modes of few-layer graphene, hBN and 18 stacks of chalcogenides, measured by Raman scattering or pump and probe, the mean shear stiffness was 38% off in a change between two of them, and it met the check's bar only without Bi₂Te₃ (Zhao et al., 2014), which had been set aside beforehand. It was too low in every case, and by 26 to 62% in the tellurides, among them MnBi₂Te₄ (Bartram et al., 2022), the only magnet or ternary, and one crystal's softer direction was threefold off (Froehlicher et al., 2017). Against breathing modes the normal stiffness was too low in 17 of 20 crystals, and most of its error is from Bi₂Te₃ and MnBi₂Te₄, whose measurements others contradict. The gap was 0.15 Å wider on average than 26 bulk crystals' (Crystallography Open Database), or 0.08 Å without the four whose outermost atoms are pnictogens. The work of separation missed its bar, and at 0.19 J/m² off in a change did no better than predicting none.", "properties": {"shear stiffness": {"bar": "met", "least_change_taken_as_resolved": "40%"}, "normal stiffness": {"bar": "missed, with an error in a change of 76% on all 20 crystals, against a bar of 28%, and 104% for predicting no change", "least_change_taken_as_resolved": "80%"}, "gap between the layers": {"bar": "missed, with an error in a change of 0.33 Å, against a bar of 0.15, and 0.64 for predicting no change", "least_change_taken_as_resolved": "0.35 Å"}}, "failed": {"work of separation": "an error in a change of 0.19 J/m², against a bar of 0.10 and 0.19 for predicting no change"}}, "start": "The layers began as they lie in a library's structure of the crystal, which a learned potential had relaxed. The library doesn't list that structure as measured. Their gap began at 3.06 Å. Once relaxed, they were pressed 1.2 Å closer and relaxed again, which led to a minimum 0.006 J/m² higher, with a gap of 2.65 Å.", "spins": "The spins began parallel. The cell's moment is 8.59 μB.", "k_mesh": [16, 6], "values": {"normal_stiffness_GPa_per_nm": 48.2, "breathing_mode_per_cm": 23.6, "breathing_mode_share_of_rigid_motion": 0.99, "shear_stiffness_GPa_per_nm": 22.6, "shear_modes_per_cm": [16.0, 16.2], "gap_between_outermost_nuclei_angstrom": 2.669, "nearest_atoms": "Te–Te", "nearest_distance_angstrom": 3.83, "work_of_separation_J_per_m2": 0.338, "rigid_pull_angstrom_and_J_per_m2": [[-0.3585, 0.0456], [-0.1785, 0.0097], [0.0015, 0.0], [0.1815, 0.0073], [0.3615, 0.0248], [0.5415, 0.0479], [0.7215, 0.0734], [0.9015, 0.0993], [1.0815, 0.1243]], "one_layer_as_it_lies_in_the_joint": {"method": "r²SCAN+rVV10 without spin–orbit coupling", "band_gap_eV": 0}, "bilayer": {"method": "r²SCAN+rVV10 without spin–orbit coupling", "band_gap_eV": 0}}, "structure_before_relaxing": {"lattice_angstrom": [[3.548, 0.0, 0.0], [0.0, 10.427, 0.0], [0.0, 0.0, 27.0]], "symbols": ["Fe", "Fe", "Nb", "Te", "Te", "Te", "Te", "Nb", "Te", "Te", "Fe", "Fe", "Nb", "Te", "Te", "Te", "Te", "Nb", "Te", "Te"], "positions_angstrom": [[2.661, 9.462, 9.555], [0.887, 0.965, 9.898], [0.887, 7.245, 9.494], [0.887, 9.249, 11.438], [2.661, 1.178, 8.015], [2.661, 7.896, 7.481], [0.887, 2.531, 11.972], [2.661, 3.182, 9.959], [2.661, 5.807, 11.266], [0.887, 4.62, 8.188], [2.661, 1.93, 17.102], [0.887, 3.859, 17.445], [0.887, 10.139, 17.041], [0.887, 1.717, 18.985], [2.661, 4.073, 15.562], [2.661, 0.364, 15.028], [0.887, 5.426, 19.519], [2.661, 6.077, 17.506], [2.661, 8.702, 18.812], [0.887, 7.514, 15.734]], "layer": [0, 0, 0, 0, 0, 0, 0, 0, 0, 0, 1, 1, 1, 1, 1, 1, 1, 1, 1, 1]}, "structure": {"lattice_angstrom": [[3.4842, 0.0, 0.0], [0.0, 10.4168, 0.0], [0.0, 0.0, 25.92]], "symbols": ["Fe", "Fe", "Nb", "Te", "Te", "Te", "Te", "Nb", "Te", "Te", "Fe", "Fe", "Nb", "Te", "Te", "Te", "Te", "Nb", "Te", "Te"], "positions_angstrom": [[2.613, 9.438, 9.221], [0.871, 0.948, 9.571], [0.871, 7.198, 9.195], [0.871, 9.22, 11.148], [2.613, 1.168, 7.641], [2.613, 7.889, 7.16], [0.871, 2.504, 11.625], [2.613, 3.189, 9.606], [2.613, 5.807, 10.972], [0.871, 4.586, 7.832], [2.613, 1.944, 16.348], [0.871, 3.87, 16.698], [0.871, 10.12, 16.312], [0.871, 1.724, 18.278], [2.613, 4.089, 14.771], [2.613, 0.388, 14.294], [0.871, 5.42, 18.758], [2.613, 6.111, 16.723], [2.613, 8.723, 18.086], [0.871, 7.501, 14.947]], "layer": [0, 0, 0, 0, 0, 0, 0, 0, 0, 0, 1, 1, 1, 1, 1, 1, 1, 1, 1, 1]}, "run_times": ["r²SCAN+rVV10 relaxation of the lattice in the DFT code, 2 runs (20 atoms): 617 to 846 s each on 16 vCPUs (AMD EPYC).", "r²SCAN+rVV10 relaxation, 3 runs (10 to 20 atoms): 114 to 456 s each on 16 vCPUs (Intel Xeon).", "r²SCAN+rVV10 single points, 102 runs (20 atoms): 52 to 434 s each on 16 vCPUs (AMD EPYC, Intel Xeon).", "r²SCAN+rVV10 band edges, 2 runs (10 to 20 atoms): 82 to 89 s each on 16 vCPUs (AMD EPYC, Intel Xeon)."]}